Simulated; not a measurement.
{"step": "HfCpCl3* + H* → HfCl3* + CpH*", "abbreviations": {"CpH": "cyclopentadiene, C5H6", "Cp": "cyclopentadienyl, C5H5"}, "face": "HfSi(210)", "about": "Part of a network of reactions for the thermal atomic layer deposition of HfSi on itself. The slab was cut from the crystal at rev-vdW-DF2's lattice (a = 6.878, b = 3.778, c = 5.234 Å), and is 6.0 Å thick, with its lowest 42% of atoms held and Si outermost. In rev-vdW-DF2 it had the lowest surface energy of 39 endings of 9 low-index faces that aren't polar, each in its smallest cell, at chemical potentials midway between those of the film's equilibria with its two neighbouring solids. In rev-vdW-DF2's tests of this slab with Cl, CO and an adatom, a finer k-mesh than the energies' moved an energy of adsorption by up to 0.004 eV (0.2%), a wider cell (where the site was the same) by 0.009 eV (0.5%), and more held layers by 0.07 eV (4.1%), where the percentages are of those energies' mean size.", "method": "Plane-wave PAW DFT in our DFT code. rev-vdW-DF2 made the structures and vibrations, from starts that learned potentials proposed, and r²SCAN+rVV10, optB88-vdW and RPBE are single points on those structures. optB88-vdW is close kin to rev-vdW-DF2, so their agreement shows little, and RPBE has no dispersion, so it binds large fragments too weakly. A star marks what is adsorbed. Each fragment is alone in its cell on a clean face, where a film that grows is crowded and rough. Energies are electronic, with no zero-point energy unless they say so. The slab is Hf24Si24, with its lowest 20 atoms held, in a cell of 1.07 nm² by 25 Å, with a dipole correction. Its k-mesh is 2×2 shifted for structures and 3×3 for energies, which are extrapolated from a Gaussian smearing of 0.2 eV. Each energy had a search for lower electronic states. rev-vdW-DF2's also tested for a magnet, and the other methods have spin only where it found one. Wavenumbers are with the slab held still, so by the reduced mass the stretch of a bond to one of its atoms is too low, by up to about half where that atom is much the lighter. Reactants and products are each at their lowest found, and apart, from runs that aren't among those timed here. For a metal complex that any cycle doses, a whole silane, H2, O2, O3 and N2O, that is only among the forms in which it lands from the gas. Atoms count as bonded within 1.22 times the sum of their covalent radii plus 0.1 Å, and hollows of different stacking aren't told apart.", "search": "The learned potential PET-MAD began 64 scans, and refined the lowest. Another learned potential climbed from 32 copies of the lowest tops. DFT tried 1 of the lowest paths, and a lower one may exist. Moves between sites and conformers are taken to be faster than the step. One calculator jumped between all these structures, which is the likely cause of any warning on its trajectory's energy.", "known_errors": ["Against 15 barriers of small molecules on Ru, Rh, Ir and NiAl, derived from measurements (three are those of functionals that match molecular beams, one of them RPBE), the mean absolute error was 0.41 eV (46% of the mean size) in rev-vdW-DF2, 0.50 (55%) in r²SCAN+rVV10, 0.35 (39%) in optB88-vdW and 0.16 (18%) in RPBE. On average rev-vdW-DF2 put the 7 from the gas 0.56 eV (77%) too low, the 5 splittings on the surface 0.29 eV (31%) too low and the 3 recombinations 0.28 eV (22%) too high. In rev-vdW-DF2, 29 differences between them of over 0.2 eV (0.87 on average) were 58% off, and 86% had the right sign. So rev-vdW-DF2 missed our pass mark (0.2 eV and 25%, with differences under 50% off and 85% right in sign). RPBE met it. Trends between faces are barely tested. No measured case had a halogen, a precursor or a large ligand, or was on Mo or a silicide.", "In all 26 whole reactions that were checked against tabulated enthalpies (of metal halides, carbonyls and RuO₄), all four methods put the way from the gaseous precursor to the film too far uphill, by a mean 1.6 to 1.9 eV a molecule (47% to 57% of the mean size). Their spread doesn't show this error, and how it's shared among the steps is unknown.", "A random 162 steps were searched again on PET-MAD alone, about three times as hard and from another seed. In rev-vdW-DF2 its top was over 0.1 eV lower (about 14% of a typical barrier) in 24, and that much higher in 11. Only 10 of the lower ones were converged saddles that lead to the products, and those were at most 0.5 eV lower.", "As a test of the program alone, VASP made r²SCAN+rVV10 single points on the same structures for 1099 steps of smaller fragments without spin. Its barriers differed from our DFT code's by a mean 0.004 eV (0.6% of their mean size), and by at most 0.03."], "outcome": "On the lowest proposed path DFT couldn't converge this step's saddle, so the barrier is only an estimate, which may be too high or too low. The top is no stationary point: DFT relaxed it with its reacting coordinates held where PET-MAD's path was highest, and with springs on any other bond within the adsorbate that was about to part. ", "reaction_energy_eV": {"rev-vdW-DF2": 0.6, "r²SCAN+rVV10": 0.64, "optB88-vdW": 0.65, "RPBE": 0.47, "range": "0.18 eV, 31% of their mean size (0.05 eV without RPBE)", "signs": "agree"}, "in_rev-vdW-DF2": {"apart": {"HfCpCl3*": "Hf to 3 Hf and 2 Si; Cl to 1 Hf (×3)", "H*": "H to 2 Hf", "HfCl3*": "Hf to 3 Hf and 2 Si; Cl to 1 Hf (×2)", "CpH*": "C to 1 Hf (×2); C to 2 Hf; C to 1 Si"}, "at_the_top": {"bonds_to_the_slab_Å": {"Hf1–Si(s)": [2.6, 2.64], "Hf1–Hf(s)": [3.29, 3.42, 3.46], "C8–Hf(s)": [2.57, 2.6], "H9–Hf(s)": [2.02, 2.14], "C10–Hf(s)": [2.51, 2.56], "H11–Hf(s)": [2.13], "Cl12–Hf(s)": [2.64], "Cl13–Hf(s)": [2.69], "Cl14–Hf(s)": [2.95]}, "own_bonds_Å": {"C2–C4": 1.34, "C4–C6": 1.5, "C6–C8": 1.55, "C8–H9": 1.21, "C2–C10": 1.49, "C8–C10": 1.49, "C10–H11": 1.15, "Hf1–Cl12": 2.47, "Hf1–Cl13": 2.45, "Hf1–Cl14": 2.44}, "bader_charge_e": -1.26, "bader_charges_e": {"Hf1": 1.75, "C2": -0.07, "C4": -0.03, "C6": 0.03, "C8": -0.4, "C10": -0.37, "Cl12": -0.68, "Cl13": -0.69, "Cl14": -0.68}, "work_function_eV": {"clean": 4.4, "with_it": 4.05}, "d_band_centre_of_the_bonded_atoms_when_clean_eV": 1.4, "largest_move_of_a_slab_atom_Å": 0.33, "wavenumbers_cm-1": "57 60 64 75 80 92 98 126 135 149 154 180 182 241 265 280 283 293 361 550 680 687 740 778 879 907 910 948 996 1012 1071 1115 1130 1194 1229 1275 1309 1379 1569 1744 2325 2896 2949 3069 3099", "structure_Å": "Hf1 0.00 0.00 1.63; C2 -0.90 -3.36 2.47; H3 -1.32 -2.37 2.68; C4 -0.08 -4.05 3.28; H5 0.35 -3.68 4.22; C6 0.15 -5.44 2.77; H7 -0.25 -6.18 3.48; C8 -0.63 -5.50 1.43; H9 0.29 -5.71 0.68; C10 -1.31 -4.18 1.30; H11 -2.46 -4.30 1.25; Cl12 0.14 2.38 2.29; Cl13 2.03 -1.17 2.34; Cl14 -2.38 0.06 2.17; H15 1.22 -5.69 2.64; Si(s) 0.47 0.35 -0.94; Hf(s) -2.24 0.29 -0.77; Hf(s) 2.27 -1.70 -0.28; Hf(s) -0.07 2.87 -0.30; Si(s) -0.46 -1.77 -0.21; Hf(s) 0.07 -4.34 -0.79; Hf(s) -0.54 -7.45 -0.24; Hf(s) -2.83 -3.02 -0.41"}}, "run_times": ["a search for a fragment's poses with the learned potential PET-MAD (62 atoms): 663 s on 16 vCPUs (Intel Xeon).", "a search for a step's saddles with the learned potential PET-MAD (63 atoms): 3,079 s on 16 vCPUs (Intel Xeon).", "rev-vdW-DF2 search for a saddle and its ends in our DFT code, with the learned potential PET-MAD choosing the steps (63 atoms): 2,694 s on 16 vCPUs (AMD EPYC).", "rev-vdW-DF2 relaxation of a slab in our DFT code (48 atoms): 69 s on 16 vCPUs (Intel Xeon).", "rev-vdW-DF2 single point on a slab in our DFT code, with a search for lower electronic states, 3 runs (48 to 63 atoms): 46 to 265 s each on 16 vCPUs (AMD EPYC).", "r²SCAN+rVV10 single point on a slab in our DFT code, with a search for lower electronic states, 2 runs (48 to 63 atoms): 94 to 139 s each on 16 vCPUs (AMD EPYC).", "optB88-vdW single point on a slab in our DFT code, with a search for lower electronic states, 2 runs (48 to 63 atoms): 55 to 56 s each on 16 vCPUs (AMD EPYC, Intel Xeon).", "RPBE single point on a slab in our DFT code, with a search for lower electronic states, 2 runs (48 to 63 atoms): 33 to 69 s each on 16 vCPUs (AMD EPYC, Intel Xeon).", "searches for saddles and their ends with a learned potential, and not DFT (63 atoms): 34 s on one shared H100.", "rev-vdW-DF2 force constants of an adsorbate by finite differences in our DFT code, 3 runs (63 atoms): 292 to 648 s each on 16 vCPUs (AMD EPYC, Intel Xeon)."]}